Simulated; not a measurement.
{"reaction": "AuCl(C2Me2) → AuCl + butyne", "what": "Loss of C2Me2 from (2-butyne)chlorogold as a neutral molecule, in the gas", "ligands": {"C2Me2": "2-butyne"}, "about": "Each species is calculated as one uncharged molecule in vacuum, in its lowest form found, whatever its form in a real solid, liquid or vapour. Molecules are chosen to fill series, and some have never been made.", "series": ["Loss of C2Me2 from MCl(C2Me2) as a neutral molecule, in the gas", "Loss of L from AuClL as a neutral molecule, in the gas"], "method": {"program": "The DFT code, in Gaussian basis sets, with all electrons and scalar relativity (X2C).", "structures": "Shapes, conformers and spins were searched with the learned potential OrbMol-v2. The lowest few of each spin were then relaxed in PBE0-D3(BJ), which also gave the harmonic vibrations. That used x2c-TZVPPall on C and H, and the energies' basis on other atoms.", "energies": "Single points on those structures, each with a search for lower electronic states, in x2c-TZVPPall (quadruple zeta from K on) with added diffuse functions, and with no counterpoise correction. Open shells are unrestricted, and so is a singlet where that lowers it. Each species has the spin that is lowest in ωB97M-V, which is the main method. ωB97M(2) is a double hybrid. Its second-order term can fail badly for a partly filled d shell, above all in the first row.", "CCSD(T)": "On restricted Hartree–Fock orbitals, in x2c-TZVPPall, plus MP2's change on going to x2c-QZVPPall with added diffuse functions. Hf to Hg instead have cc-pwCVTZ-PP and cc-pwCVQZ-PP, with core potentials. The valence is correlated, with any shells just under it, and the rest is frozen. It isn't extrapolated to a complete basis.", "thermal_terms": "An ideal gas at 1 bar, of rigid rotors with PBE0-D3(BJ)'s unscaled harmonic vibrations. The entropy of modes under about 100 cm⁻¹ is damped by Grimme's formula. Only one conformer counts, so entropies and free energies of floppy molecules are rough. All the methods share these terms, and the spin–orbit shift.", "charges_and_bond_orders": "Intrinsic charges and spin populations come from the DFT code's own form of intrinsic atomic orbitals, and bond orders are Wiberg–Mayer indices in similar orbitals.", "spin_orbit_coupling": "Its shift is that of self-consistent two-component PBE0, in a triple-zeta basis with spin–orbit core potentials on heavy atoms. A light degenerate radical has its first-order lowering instead, and a free F, Cl or Br atom has its hydride's shift plus that lowering (an atom's from the DFT code's built-in PBE atom)."}, "check_against_measurements": "On 25 measured binding enthalpies of neutral ligands (mostly CO on transition metals, and amines and ethers on group 13), ωB97M-V is off by a mean of 13 kJ/mol (12%), and misses the marks that were set beforehand. Its changes between like molecules are 52% off, and 23 of the 27 clear ones have the right sign. The other methods' mean errors are PBE0-D3(BJ) 14% (a miss), r²SCAN-D4 17% (a miss), ωB97M(2) 27% (a miss), CCSD(T) 9.9% on 18. CCSD(T)'s leaves out 2 cases with a free Cu atom or opposed spins, withheld by a rule made after this check showed that such values can be far off.", "check_of_the_search": "Of 139 random reactions that were searched again, with 2.5 times the effort and other random starts, 0 of 263 species and 2 of 32 saddles came out over 4 kJ/mol lower. The largest fall in a barrier was 41 kJ/mol (13%). The reaction enthalpies moved by a mean of 0.1 kJ/mol (0.04%). That leaves out 1 whose repeat hadn't ended.", "products_less_reactants": {"enthalpy_at_298_K_kJ_per_mol": {"ωB97M-V": 188.5, "PBE0-D3(BJ)": 204.9, "r²SCAN-D4": 220.5, "ωB97M(2)": 203.0, "CCSD(T)": 197.9}, "agreement": "The 5 values agree on its sign. They span 32 kJ/mol, or 17% of ωB97M-V's.", "its_parts_kJ_per_mol": {"ωB97M-V electronic energy": 188.6, "spin–orbit shift": 3.9, "PBE0-D3(BJ) zero-point energy": -5.2, "heating to 298 K": 1.1}, "PBE0-D3(BJ)_entropy_at_298_K_J_per_mol_K": 147, "ωB97M-V_Gibbs_energy_at_1_bar_kJ_per_mol": {"298 K": 145, "500 K": 114, "700 K": 85}, "D3(BJ)_dispersion's_part_of_PBE0's_value_kJ_per_mol": 11.4}, "the_broken_bond_in_PBE0-D3(BJ)": {"ligand": "C2Me2", "binds": "by 2 of its 2 possible donor atoms", "distances_Å": {"Au–C": [2.127, 2.127]}, "sum_of_those_bonds'_orders": 0.71, "ligand's_intrinsic_charge_e": 0.01, "ligand's_Bader_charge_e": 0.19, "electronic_energy_to_part_the_unrelaxed_fragments_kJ_per_mol": 236, "their_relaxation_afterwards_kJ_per_mol": {"the rest": -1, "the ligand": -30}}, "ceilings_on_the_rate": {"method": "A rough ceiling, as no path was searched: the equilibrium constant, times the rate at which the two products would rejoin if every collision of hard spheres 5 Å across did so, and at most kT/h. A barrier to rejoining, a change of spin or the need to line up makes the real rate lower, perhaps by powers of ten. It's the forward rate alone, in the high-pressure limit, so a small molecule at a reactor's pressure can be far slower, and a surface far faster. The rates aren't checked against measurements, and an error of 10 kJ/mol changes one 8-fold at 300 °C. The methods share their entropies, whose error can be tenfold too, and isn't in the spread.", "200 °C": {"log10_of_the_rate_per_s": {"ωB97M-V": -3.3, "PBE0-D3(BJ)": -5.1, "r²SCAN-D4": -6.8, "ωB97M(2)": -4.9, "CCSD(T)": -4.3}, "spread_across_methods_in_powers_of_ten": 3.5, "in_ωB97M-V": {"set_by": "the products' parting", "ΔH_kJ_per_mol": 187, "log10_of_the_prefactor_of_exp(−ΔH/RT)_per_s": 17.3}}, "300 °C": {"log10_of_the_rate_per_s": {"ωB97M-V": 0.3, "PBE0-D3(BJ)": -1.2, "r²SCAN-D4": -2.6, "ωB97M(2)": -1.0, "CCSD(T)": -0.6}, "spread_across_methods_in_powers_of_ten": 2.9, "in_ωB97M-V": {"set_by": "the products' parting", "ΔH_kJ_per_mol": 186, "log10_of_the_prefactor_of_exp(−ΔH/RT)_per_s": 17.2}}, "400 °C": {"log10_of_the_rate_per_s": {"ωB97M-V": 2.8, "PBE0-D3(BJ)": 1.5, "r²SCAN-D4": 0.3, "ωB97M(2)": 1.7, "CCSD(T)": 2.1}, "spread_across_methods_in_powers_of_ten": 2.5, "in_ωB97M-V": {"set_by": "the products' parting", "ΔH_kJ_per_mol": 184, "log10_of_the_prefactor_of_exp(−ΔH/RT)_per_s": 17.1}}}, "species": [{"species": "AuCl(C2Me2)", "name": "(2-butyne)chlorogold", "formula": "C4H6AuCl", "spin": "singlet", "starts_relaxed": {"by the learned potential": 40, "by DFT, until clearly higher": 1}, "in_PBE0-D3(BJ)": {"bonds_to_the_centre": [{"ligand": "Cl", "count": 1, "distances_Å": {"Au–Cl": 2.239}, "bond_order": 0.59, "relaxed_force_constant_N_per_m": 245, "ligand's_intrinsic_charge_e": -0.57}, {"ligand": "C2Me2", "count": 1, "binds": "by 2 of its 2 possible donor atoms", "distances_Å": {"Au–C": [2.127, 2.127]}, "sum_of_those_bonds'_orders": 0.71, "ligand's_intrinsic_charge_e": 0.01}], "angles_degrees": {"C2Me2–Au–Cl": [180]}, "centre's_charge_e": {"intrinsic": 0.56, "Bader": 0.32}, "dipole_moment_D": 6.92, "highest_filled_level_eV": -6.94, "orbital_gap_eV": 5.88, "zero_point_energy_kJ_per_mol": 228.7, "entropy_at_298_K_J_per_mol_K": 393, "strongest_harmonic_infrared_bands_[cm⁻¹,km/mol]": [[363, 35], [479, 21], [1048, 46], [1462, 27], [3057, 16]], "atoms_Å": "Au 0.000 0.000 0.000; Cl -1.849 -1.186 -0.434; C 2.864 0.624 -1.234; C 1.937 0.868 -0.133; C 1.426 1.286 0.916; C 1.201 1.983 2.180; H 2.428 0.935 -2.184; H 3.785 1.187 -1.070; H 3.109 -0.435 -1.308; H 2.081 2.576 2.433; H 0.339 2.647 2.108; H 1.013 1.273 2.986"}}, {"species": "AuCl", "name": "gold monochloride", "formula": "AuCl", "spin": "singlet", "spins_tried": ["singlet", "triplet"], "starts_relaxed": {"by the learned potential": 14, "by DFT, until clearly higher": 2}, "in_PBE0-D3(BJ)": {"bonds_to_the_centre": [{"ligand": "Cl", "count": 1, "distances_Å": {"Au–Cl": 2.212}, "bond_order": 0.87, "relaxed_force_constant_N_per_m": 243, "ligand's_intrinsic_charge_e": -0.42}], "centre's_charge_e": {"intrinsic": 0.42, "Bader": 0.36}, "dipole_moment_D": 3.75, "highest_filled_level_eV": -8.01, "orbital_gap_eV": 4.24, "zero_point_energy_kJ_per_mol": 2.2, "entropy_at_298_K_J_per_mol_K": 252, "strongest_harmonic_infrared_bands_[cm⁻¹,km/mol]": [[371, 10]], "atoms_Å": "Au 0.000 0.000 0.000; Cl 0.393 0.899 1.983"}}, {"species": "butyne", "name": "2-butyne", "formula": "C4H6", "smiles": "CC#CC", "spin": "singlet"}], "run_times": ["search over shapes, conformers and spins, with the learned potential OrbMol-v2, 3 runs (2 to 12 atoms): 10 to 58 s each on 4 vCPUs (AMD EPYC).", "PBE0-D3(BJ) relaxations and vibrations, in the DFT code (12 atoms): 193 s on 8 vCPUs (AMD EPYC).", "single points in four functionals, with PBE0's charges and bond orders, in the DFT code (12 atoms): 133 s on 8 vCPUs (AMD EPYC).", "PBE0-D3(BJ) relaxations and vibrations, in the DFT code, 2 runs (2 to 10 atoms): 13 to 69 s each on 4 vCPUs (AMD EPYC).", "single points in four functionals, with PBE0's charges and bond orders, in the DFT code, 2 runs (2 to 10 atoms): 22 to 54 s each on 4 vCPUs (AMD EPYC).", "PBE0 single points without and with spin–orbit coupling, in the DFT code, 3 runs (2 to 12 atoms): 4 to 18 s each on 4 vCPUs (AMD EPYC).", "CCSD(T) in a triple-zeta basis, and MP2 in a quadruple-zeta one, in the DFT code (12 atoms): 151 s on 16 vCPUs (AMD EPYC).", "CCSD(T) in a triple-zeta basis, and MP2 in a quadruple-zeta one, in the DFT code, 2 runs (2 to 10 atoms): 7 to 13 s each on 8 vCPUs (AMD EPYC).", "PBE0-D3(BJ) single points of the two unrelaxed fragments, in the DFT code (2 atoms): 19 s on 4 vCPUs (AMD EPYC)."]}